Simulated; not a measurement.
{"formula": "FrUBr6", "space_group": "R-3m", "property": "effective masses", "method": {"name": "r²SCAN+U without spin–orbit coupling or phonons, as the bare bands' conductivity masses, averaged over each edge's carriers at 300 K", "program": "The DFT code and BoltzTraP2 26.3.1", "known_error": "We have no test on magnets or on bands as narrow as its electrons', whose masses depend strongly on the functional and the U, and whose real carriers often hop as small polarons."}, "notes": ["A carrier's mass is the harmonic mean over directions.", "The distance to the next band is the least at one k-point, among the states within 0.1 eV of the edge.", "The masses are averaged over magnetic domains.", "The moments are held in their order, which a real crystal may have lost at 300 K. Another order, even of nearly the same energy, can halve or double a heavy mass.", "These masses can depend strongly on the U, and with the same U two codes differed by a quarter in one of our tests. Real carriers in such a crystal may hop as small polarons, which are left out.", "In reality an actinide's 5f bands are much changed by spin–orbit coupling and by correlation, which are left out, so the figures for any edge that is made of them are only a rough guide.", "The remaining notes are on the crystal's structure and ground state.", "Nearly all the compounds of Fr from which the hull is built are copies of like elements' compounds, so a missing competing phase is likelier than usual.", "The ground state's moments on uranium are the spins alone, without the orbital moments that spin–orbit coupling brings. The real moments on uranium, and their order, may be quite different, or they may vanish.", "In our tests on UO₂, CeO₂ and CeF₃, the gap in r²SCAN+U was about 1 to 3 eV too narrow (against the measured gaps in Chen and Kaltsoyannis, J. Phys. Chem. C 126, 11426, 2022; Lukens et al., Chemical Science, 2023; and Itoh et al., Journal of Luminescence, 2009).", "With spin–orbit coupling a gap in r²SCAN+U is usually too narrow, so it needn't be nearer the real one than the gap without.", "r²SCAN+U can choose the wrong magnetic order, or give one to a crystal that really has none."], "structure": {"cell": {"a": 7.583, "c": 20.729}, "sites": [["Fr", "3a", 0, 0, 0], ["U", "3b", 0, 0, 0.5], ["Br", "18h", 0.1669, 0.8331, 0.4246]], "relaxed_in": "r²SCAN+U (U = 1 eV on uranium)", "starting_structure": "a guess, made by putting other elements into another crystal's structure, with its cell estimated from like compounds, by learned potentials and a fit to DFT's volumes"}, "values": {"electron_mass_mₑ": 5.0, "electron_masses_by_direction_mₑ": {"in the ab plane": 3.5, "along c": 37}, "electron_density_of_states_mass_mₑ": 7.4, "effective_density_of_conduction_states_at_300_K_per_cm3": 5e+20, "distance_to_the_next_conduction_band_of_its_spin_eV": 0.01, "hole_mass_mₑ": 2.6, "hole_masses_by_direction_mₑ": {"in the ab plane": 2.8, "along c": 2.2}, "hole_density_of_states_mass_mₑ": 6.0, "effective_density_of_valence_states_at_300_K_per_cm3": 3.6e+20, "distance_to_the_next_valence_band_of_its_spin_eV": 0.0}, "ground_state": {"method": "r²SCAN+U", "program": "dft", "energy_above_hull_meV_per_atom": 0, "magnetic_order": "antiferromagnetic"}, "notes_on_the_results": {"notes": ["Two bands of one spin meet at the valence top, to within 5 meV.", "The magnetic cell is twice as large as the crystal's primitive cell. That folds the bands, so the next band can be the same one, brought from another wavevector.", "The remaining notes are on the crystal's structure and ground state.", "The spins lie 7.6 Å or more apart and hardly couple, so they would be paramagnetic at all but the lowest temperatures."]}, "run_times": {"this_property": ["r²SCAN+U single point with band energies, 6 runs (16 atoms, 64 k-points, spin-polarised): from 31 s (bands at 28 k-points) to 2.4 min (bands at 320 k-points) on 16 vCPUs (AMD EPYC), summing to 8.7 min.", "BoltzTraP2, band interpolation and Boltzmann transport (16 atoms, 20 bands, 537 irreducible k-points): 14 s on 4 vCPUs (AMD EPYC).", "Together these used 2.3 vCPU-hours."]}}